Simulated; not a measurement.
{"formula": "HfN", "space_group": "Fm-3m", "property": "vacancy", "of": {"defect": "Hf vacancy", "charge": 0}, "method": {"name": "r²SCAN supercell, relaxed in a fixed cell", "program": "dft", "known_error": "In 25 pure metals the vacancy's energy was 0.3 eV from the measured one on average and up to 1.1 eV off; no alloy or metallic compound was checked, and of magnetic compounds only two oxides, whose O vacancies were 0.3 and 0.9 eV too high."}, "notes": ["It is in a supercell of 54 atoms that repeats every 9.6 Å.", "Its cell was run without spin, so no moment was looked for.", "In the compound the chemical potential of Hf is at most its element's, and wherever it is lower, the vacancy costs less by as much.", "The values leave out spin–orbit coupling.", "The remaining notes are on the crystal's structure and ground state.", "A real form can lie above another if it is made at high pressure or temperature. DFT can also misrank two forms, as r²SCAN puts rutile above anatase, and hcp Co above bcc."], "caution": "The crystal's structure or ground state is in some doubt; see the notes after the results.", "structure": {"cell": {"a": 4.525}, "sites": [["Hf", "4a", 0, 0, 0], ["N", "4b", 0.5, 0.5, 0.5]], "relaxed_in": "r²SCAN", "starting_structure": "a measured one from the Crystallography Open Database"}, "values": {"formation_energy_with_its_atom_put_in_its_element_eV": 1.25, "the_same_with_no_atom_moved_eV": 2.15, "element_as": "hcp Hf (space group P6_3/mmc)", "change_of_net_moment_muB": null}, "ground_state": {"method": "r²SCAN", "program": "dft", "energy_above_hull_meV_per_atom": 39, "magnetic_order": "none"}, "notes_on_the_results": {"notes": ["Relaxing moves the nearest atoms: 6 N by 0.08 Å outwards on average.", "A learned potential (PET-OMat) gave DFT its first guess, and found no other low minimum by pushing the atoms around this vacancy.", "The remaining notes are on the crystal's structure and ground state.", "The crystal lies 39 meV per atom above another structure of this formula, one from OQMD in space group P6_3/mmc."]}, "run_times": {"this_property": ["The learned potential PET-OMat, relaxations of a supercell with a vacancy (53 atoms, 1 defect position): 20 s on 16 vCPUs (AMD EPYC).", "r²SCAN relaxation in a fixed cell, 2 runs (3×3×3 k-mesh, 4 steps): 37 s (54 atoms) and 62 s (53 atoms) on 16 vCPUs (AMD EPYC).", "r²SCAN single point, 3 runs: from 1 s (2 atoms, 9×9×9 k-mesh) to 23 s (53 atoms, 3×3×3 k-mesh) on 4 vCPUs (AMD EPYC), summing to 26 s.", "r²SCAN single point (53 atoms, 6×6×6 k-mesh): 25 s on 16 vCPUs (AMD EPYC).", "Together these used 40 vCPU-minutes.", "Its runs, timed or not, include those on the perfect crystal, but not any shared ones behind its element's energy."]}}